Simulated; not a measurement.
{"formula": "Zr2Ni", "space_group": "I4/mcm", "property": "a first look at the mean thermal expansion and, from orthorhombic up, each axis's", "method": {"name": "quasi-harmonic phonons in a learned potential, starting from the crystal as relaxed in r²SCAN", "program": "the learned potential PET-OMAD", "settings": {"potential": "PET-OMAD"}, "run_in": "PET-OMAD", "by_quantity": ["bulk modulus: PET-OMAD, Reuss's bound at 300 K, on a structure that the potential relaxed and DFT didn't", "Grüneisen parameter: PET-OMAD, quasi-harmonic to first order, on a structure that the potential relaxed and DFT didn't, at 300 K", "heat capacity: PET-OMAD, quasi-harmonic to first order, at constant pressure, on a structure that the potential relaxed and DFT didn't, at 300 K", "linear thermal expansion: PET-OMAD, quasi-harmonic to first order, on a structure that the potential relaxed and DFT didn't, at 300 K; a mean over directions", "mean linear thermal expansion: PET-OMAD, quasi-harmonic to first order, on a structure that the potential relaxed and DFT didn't; a mean over directions"], "in_general": "The potential, not DFT, relaxes the crystal, whose phonons are calculated with it pulled and pushed. Grüneisen's relation gives the expansion, at the volume of 0 K. A potential's phonons can change erratically with strain. Which axis expands most is often wrong. The potential gives the forces and stresses. Our own scripts relax the crystal and take its compliance and force constants by finite differences, phonopy interpolates those, and the scripts sum over the modes.", "caveats": ["In our test PET-OMAD ranked the axes rightly for only 11 of 22 crystals. It leaves out electrons, spins, defects, melting and other changes of phase, and any anharmonicity beyond the modes' shift with strain.", "This first-order formula was chosen here over the full quasi-harmonic one because it matched measured expansions better, and this crystal may have been among those compared."]}, "caution": "Some of these results are doubtful; see the notes after them.", "values": {"mean_linear_thermal_expansion_at_300_K_by_a_learned_potential_in_10⁻⁶/K": 12.7, "mean_linear_thermal_expansion_from_300_to_1000_K_by_a_learned_potential_in_10⁻⁶/K": 13.1, "mean_Grüneisen_parameter_at_300_K_by_a_learned_potential": 1.91, "thermal_pressure_coefficient_at_300_K_by_a_learned_potential_in_MPa/K": 4.28, "Reuss_bulk_modulus_at_300_K_by_a_learned_potential_in_GPa": "111.9 (and 112.2 at 0 K without vibrations)", "heat_capacity_at_constant_pressure_at_300_K_by_a_learned_potential_in_J/(K·mol_of_atoms)": 24.5, "thermal_expansion_along_a_at_300_K_by_a_learned_potential_in_10⁻⁶/K": 14.0, "thermal_expansion_along_b_at_300_K_by_a_learned_potential_in_10⁻⁶/K": 14.0, "thermal_expansion_along_c_at_300_K_by_a_learned_potential_in_10⁻⁶/K": 10.2}, "structure": {"cell": {"a": 6.472, "c": 5.245}, "sites": [["Zr", "8h", 0.1644, 0.6644, 0], ["Ni", "4a", 0, 0, 0.25]], "relaxed_in": "r²SCAN", "starting_structure": "a measured one from the Crystallography Open Database"}, "notes_on_the_results": {"notes": ["Thermal expansion, quasi-harmonic to first order, in the learned potential PET-OMAD, which learned PBEsol. The potential itself relaxed the crystal, to 17.68 Å³ per atom, and every value here is for that structure, which DFT didn't relax. The phonons are on a dense mesh, with the crystal pulled and pushed a little. The axes are those of its cell in I4/mcm, with a = 6.42 and c = 5.14 Å. The values along them are very unsure: the length of our pulls alone can part two equivalent directions by 10 × 10⁻⁶/K, as it did when hcp Zr was treated as orthorhombic. In our test PET-OMAD ranked the axes rightly for only 11 of 22 crystals. It leaves out electrons, spins, defects, melting and other changes of phase, and any anharmonicity beyond the modes' shift with strain.", "At 300 K the mean linear coefficient is 12.7 × 10⁻⁶/K: 14.0 across c and 10.2 along c. The mean coefficient is 9.4 at 100 K, 12.1 at 200 K, 13.0 at 400 K, 13.1 at 500 K, 13.2 at 700 K and 13.2 at 1000 K, and averages 13.1 from 300 to 1000 K. The modes and the stiffness are kept as at 0 K, so a real crystal's coefficient usually rises further when hot.", "At 300 K the coefficient is the mean Grüneisen parameter, 1.91, times the heat capacity, 2.24 J/(K cm³), over three times the bulk modulus, 112.1 GPa by Reuss's bound, all at the volume that zero-point motion gives at 0 K. The first two multiply to the thermal pressure coefficient, by which the pressure rises at fixed volume: 4.28 MPa/K.", "The lowest third of the modes, at 91 cm⁻¹ on average and with 85% of their kinetic energy on Zr, have a Grüneisen parameter of 1.83, and add 4.2 × 10⁻⁶/K to the mean coefficient. For the middle third (138 cm⁻¹, 78% on Zr) those are 1.68 and 3.8, and for the highest (188 cm⁻¹, 64% on Ni) 2.22 and 4.8.", "If the cell were held, the thermal pressure would grow by 4.56 across c and 3.88 along c, in MPa/K. The compliances that turn that into strain, at the volume of 0 K, are S₁₁ + S₁₂ = 5.66, S₁₃ = −3.04 and S₃₃ = 9.78 per TPa.", "Zero-point motion changes the static crystal's volume by +0.41%, and warming to 300 K by a further +0.84%. That takes the bulk modulus from the static crystal's 112.2 GPa to 111.9. The heat capacity at 300 K is 24.0 J/(K·mol of atoms) at constant volume, and 24.5 at constant pressure."], "on_the_method": {"caveats": ["The phonons are on a dense mesh, with the crystal pulled and pushed a little. The axes are those of its cell in I4/mcm, with a = 6.42 and c = 5.14 Å. The values along them are very unsure: the length of our pulls alone can part two equivalent directions by 10 × 10⁻⁶/K, as it did when hcp Zr was treated as orthorhombic."]}}, "run_times": {"this_calculation": ["The learned potential PET-OMAD, relaxation (6 atoms): 11 s on 4 vCPUs (AMD EPYC).", "The learned potential PET-OMAD, relaxation, and quasi-harmonic phonons in supercells (6-atom unit cell): 52 s on 4 vCPUs (AMD EPYC).", "Together these used 4.2 vCPU-minutes."]}}